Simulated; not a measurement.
{"film": "amorphous In–Ga–Zn oxide (In:Ga:Zn = 3:2:1)", "defect": "one H in an oxygen vacancy", "method": "Plane-wave PAW DFT in VASP 6.6.1, with the potentials In_d, Ga_d_GW, Zn, O and H, at 450 eV, in a periodic amorphous cell of about 72 metal atoms, made self-consistent at the one k-point (¼, ¼, ¼). Each run begins with a rough one in PBEsol, which in a charged cell gives a BRMIX warning, as it starts from neutral atoms. Every run is a single point at a structure that r²SCAN relaxed in our DFT code, in a cell that a learned potential had quenched. A defect's structure is a minimum from a search about one site. It needn't be the lowest there, nor its charge the stable one. The cell has one defect for about 100 O, and a uniform background cancels any charge. Its O are matched to the perfect film's by the least movement, which also names any vacant site, and a distance from the defect is from the nearest of that site and its H. r²SCAN and LAK are meta-GGAs, and HSE06 is a screened hybrid. A quadrupole coupling, as NMR sees it, is C_Q = eQV_zz/h, where V_zz is the largest principal value in size of the electric field gradient at the nucleus, with the atoms at rest and no spin. η is that tensor's asymmetry, from 0 to 1, and near 1 the sign of C_Q means little. Q is 2.85783 for ²H, −25.58 for ¹⁷O, 772 for ¹¹⁵In, 107 for ⁷¹Ga and 122 for ⁶⁷Zn, in mb (Pyykkö, Mol. Phys. 116, 1328, 2018), the last good to 8%. The cores are frozen, so their polarisation is left out. The atoms described are any H, any hydroxyl's O, the nearest metal to any H on metal and, where electrons are trapped, the nearby metal or pair of metals whose spheres gain most s electrons in r²SCAN. Beside an H, those must also match the metals that hold the electrons in our DFT code. If that leaves no O or no metal, the most changed one is added, which is that within 4 Å whose 1s level the defect moves most, up or down. In, Ga and Zn count as bonded to O within 2.65, 2.35 and 2.5 Å, and to H within 2.45, 2.2 and 2.25, and H to O within 1.3. Sites with no such form, which can be most of them, give no value. Two sites that lead to one form count once, and a quantity is over those that have it in all its methods.", "film's_making": "The film is modelled by 8 cubic, periodic and stoichiometric cells of 174 atoms, with no surface and no hydrogen of their own. A learned potential cooled each from a melt, at 10 K/ps from 1,900 to 700 K, at no pressure. r²SCAN relaxed the cells to zero pressure, though a cube keeps a shear stress of about 1 GPa, and aged them: it put a vacancy (neutral, and +2) or a proton at each O, or a hydride beside each metal atom, relaxed, undid that and relaxed again, and kept any form that was over 0.04 eV lower with no O–O or metal–metal bond. A wider search can still find lower ones. A sputtered or ALD film isn't made so, and its structure may differ.", "known_errors": "Against PySCF's r²SCAN with all electrons in 11 small molecules, the gradients at In, Ga and Zn were on average 10 to 12% too small with the usual potentials, and 2 to 4% with semicore ones, which free the next s and p shells. With either they were about 4% too small at O, and 3% too large at H. In four cells of amorphous InGaZnO₄, semicore potentials raised In's by 10%, Ga's by 9% and Zn's by 4%. No value here is corrected for that. In five defects' cells with the usual potentials, a cutoff of 600 eV or four k-points moved an element's in r²SCAN by under 1% on average. No larger cell was tried, and no second code has repeated a film.", "lab_check": "Against seven measured couplings of Zn, Ga and O in crystalline oxides and hydroxides, r²SCAN's median miss was 20%, which misses our bar of 15%, LAK's 20% and HSE06's 18%. r²SCAN's were 20 to 26% too small at three Ga, 43% at the one Zn, and up to 17% too large at three O. With semicore potentials, which we tried afterwards, its median miss was 18%. We found none at In or H, or in a film.", "summary_of": "Quadrupole couplings", "density_g/cm³": 6.15, "cells": 8, "the size of ²H's C_Q at an H on metal at charge +1, in MHz": {"values": 25, "how_many_of_those_are_of_a_form_that": {"leaves a lasting rearrangement of the film": 5, "lies over another that a wider search found at its site": 2}, "mean": {"r²SCAN": 0.055, "LAK": 0.057, "HSE06": 0.056}, "standard_deviation": {"r²SCAN": 0.019, "LAK": 0.02, "HSE06": 0.02}, "least": {"r²SCAN": 0.02, "LAK": 0.021, "HSE06": 0.021}, "most": {"r²SCAN": 0.09, "LAK": 0.093, "HSE06": 0.091}, "mean_by_the_atom's_neighbours,_or_for_a_hydroxyl's_H_by_its_O's": {"GaZn (3 values)": {"r²SCAN": 0.08, "LAK": 0.082, "HSE06": 0.082}, "In2 (7 values)": {"r²SCAN": 0.042, "LAK": 0.044, "HSE06": 0.043}, "InGa (6 values)": {"r²SCAN": 0.062, "LAK": 0.064, "HSE06": 0.064}}}, "the size of ²H's C_Q at an H on metal at charge −1 (with two electrons trapped on metals), in MHz": {"values": 32, "how_many_of_those_are_of_a_form_that": {"is shallow in r²SCAN, and may ionise in a larger cell": 22, "lies over another that a wider search found at its site": 14, "is of a sort that in HSE06 is almost never as stable as charge +1, except in Ga-rich films with no In": 32, "leaves a lasting rearrangement of the film": 9}, "mean": {"r²SCAN": 0.064, "LAK": 0.066, "HSE06": 0.066}, "standard_deviation": {"r²SCAN": 0.016, "LAK": 0.017, "HSE06": 0.016}, "least": {"r²SCAN": 0.023, "LAK": 0.024, "HSE06": 0.024}, "most": {"r²SCAN": 0.102, "LAK": 0.106, "HSE06": 0.105}, "mean_by_the_atom's_neighbours,_or_for_a_hydroxyl's_H_by_its_O's": {"Ga2 (3 values)": {"r²SCAN": 0.068, "LAK": 0.071, "HSE06": 0.07}, "GaZn (7 values)": {"r²SCAN": 0.077, "LAK": 0.079, "HSE06": 0.079}, "In (5 values)": {"r²SCAN": 0.058, "LAK": 0.06, "HSE06": 0.059}, "In2 (5 values)": {"r²SCAN": 0.054, "LAK": 0.056, "HSE06": 0.056}, "InGa (4 values)": {"r²SCAN": 0.072, "LAK": 0.074, "HSE06": 0.073}}}, "the size of ¹¹⁵In's C_Q at a metal with a share of the trapped electrons at charge −1 (with two electrons trapped on metals), in MHz": {"values": 39, "how_many_of_those_are_of_a_form_that": {"is shallow in r²SCAN, and may ionise in a larger cell": 28, "lies over another that a wider search found at its site": 18, "is of a sort that in HSE06 is almost never as stable as charge +1, except in Ga-rich films with no In": 39, "leaves a lasting rearrangement of the film": 10}, "mean": {"r²SCAN": 249, "LAK": 257, "HSE06": 265}, "standard_deviation": {"r²SCAN": 80, "LAK": 83, "HSE06": 85}, "least": {"r²SCAN": 129, "LAK": 125, "HSE06": 132}, "most": {"r²SCAN": 422, "LAK": 429, "HSE06": 449}, "mean_by_the_atom's_neighbours,_or_for_a_hydroxyl's_H_by_its_O's": {"3 O (10 values)": {"r²SCAN": 321, "LAK": 327, "HSE06": 339}, "4 O (14 values)": {"r²SCAN": 242, "LAK": 257, "HSE06": 261}, "4 O and 1 H (3 values)": {"r²SCAN": 286, "LAK": 289, "HSE06": 305}, "5 O (10 values)": {"r²SCAN": 173, "LAK": 174, "HSE06": 183}}}, "the size of ¹¹⁵In's C_Q at the nearest metal to an H on metal at charge +1, in MHz": {"values": 10, "how_many_of_those_are_of_a_form_that": {"leaves a lasting rearrangement of the film": 1}, "mean": {"r²SCAN": 213, "LAK": 212, "HSE06": 224}, "standard_deviation": {"r²SCAN": 98, "LAK": 98, "HSE06": 102}, "least": {"r²SCAN": 79, "LAK": 79, "HSE06": 83}, "most": {"r²SCAN": 340, "LAK": 340, "HSE06": 352}, "mean_by_the_atom's_neighbours,_or_for_a_hydroxyl's_H_by_its_O's": {"4 O and 1 H (4 values)": {"r²SCAN": 186, "LAK": 184, "HSE06": 197}, "5 O and 1 H (6 values)": {"r²SCAN": 231, "LAK": 230, "HSE06": 242}}}, "the size of ¹¹⁵In's C_Q at the nearest metal to an H on metal at charge −1 (with two electrons trapped on metals), in MHz": {"values": 12, "how_many_of_those_are_of_a_form_that": {"is shallow in r²SCAN, and may ionise in a larger cell": 8, "lies over another that a wider search found at its site": 5, "is of a sort that in HSE06 is almost never as stable as charge +1, except in Ga-rich films with no In": 12, "leaves a lasting rearrangement of the film": 4}, "mean": {"r²SCAN": 269, "LAK": 265, "HSE06": 281}, "standard_deviation": {"r²SCAN": 153, "LAK": 152, "HSE06": 159}, "least": {"r²SCAN": 56, "LAK": 53, "HSE06": 62}, "most": {"r²SCAN": 525, "LAK": 519, "HSE06": 544}, "mean_by_the_atom's_neighbours,_or_for_a_hydroxyl's_H_by_its_O's": {"4 O and 1 H (9 values)": {"r²SCAN": 307, "LAK": 303, "HSE06": 321}, "5 O and 1 H (3 values)": {"r²SCAN": 153, "LAK": 151, "HSE06": 160}}}, "the size of ¹⁷O's C_Q at the most changed O within 4 Å at charge +1, in MHz": {"values": 25, "how_many_of_those_are_of_a_form_that": {"leaves a lasting rearrangement of the film": 5, "lies over another that a wider search found at its site": 2}, "mean": {"r²SCAN": 3.5, "LAK": 3.3, "HSE06": 3.63}, "standard_deviation": {"r²SCAN": 1.41, "LAK": 1.3, "HSE06": 1.46}, "least": {"r²SCAN": 0.93, "LAK": 0.92, "HSE06": 1.0}, "most": {"r²SCAN": 5.8, "LAK": 5.41, "HSE06": 6.04}, "mean_by_the_atom's_neighbours,_or_for_a_hydroxyl's_H_by_its_O's": {"Ga3 (3 values)": {"r²SCAN": 5.22, "LAK": 4.93, "HSE06": 5.36}, "In2Ga2 (4 values)": {"r²SCAN": 2.9, "LAK": 2.73, "HSE06": 3.0}, "In3Ga (5 values)": {"r²SCAN": 2.47, "LAK": 2.36, "HSE06": 2.54}, "InGa2 (3 values)": {"r²SCAN": 4.64, "LAK": 4.36, "HSE06": 4.85}, "InGa2Zn (3 values)": {"r²SCAN": 2.15, "LAK": 2.09, "HSE06": 2.25}}}, "the size of ¹⁷O's C_Q at the most changed O within 4 Å at charge −1 (with two electrons trapped on metals), in MHz": {"values": 32, "how_many_of_those_are_of_a_form_that": {"is shallow in r²SCAN, and may ionise in a larger cell": 22, "lies over another that a wider search found at its site": 14, "is of a sort that in HSE06 is almost never as stable as charge +1, except in Ga-rich films with no In": 32, "leaves a lasting rearrangement of the film": 9}, "mean": {"r²SCAN": 3.89, "LAK": 3.66, "HSE06": 4.11}, "standard_deviation": {"r²SCAN": 1.33, "LAK": 1.25, "HSE06": 1.37}, "least": {"r²SCAN": 1.64, "LAK": 1.49, "HSE06": 1.77}, "most": {"r²SCAN": 6.78, "LAK": 6.58, "HSE06": 7.03}, "mean_by_the_atom's_neighbours,_or_for_a_hydroxyl's_H_by_its_O's": {"In2Ga (8 values)": {"r²SCAN": 4.59, "LAK": 4.27, "HSE06": 4.83}, "In2GaZn (3 values)": {"r²SCAN": 3.12, "LAK": 2.97, "HSE06": 3.24}, "In3 (4 values)": {"r²SCAN": 5.01, "LAK": 4.64, "HSE06": 5.28}, "In3Zn (3 values)": {"r²SCAN": 2.86, "LAK": 2.68, "HSE06": 3.06}, "InGaZn (5 values)": {"r²SCAN": 4.72, "LAK": 4.47, "HSE06": 4.97}}}, "the size of ⁶⁷Zn's C_Q at the nearest metal to an H on metal at charge −1 (with two electrons trapped on metals), in MHz": {"values": 4, "how_many_of_those_are_of_a_form_that": {"is of a sort that in HSE06 is almost never as stable as charge +1, except in Ga-rich films with no In": 4, "is shallow in r²SCAN, and may ionise in a larger cell": 3, "lies over another that a wider search found at its site": 2, "leaves a lasting rearrangement of the film": 1}, "mean": {"r²SCAN": 16.9, "LAK": 17.3, "HSE06": 17.3}, "standard_deviation": {"r²SCAN": 9.3, "LAK": 9.5, "HSE06": 9.5}, "least": {"r²SCAN": 7.8, "LAK": 7.8, "HSE06": 7.7}, "most": {"r²SCAN": 29.5, "LAK": 30.1, "HSE06": 30.1}}, "the size of ⁷¹Ga's C_Q at a metal with a share of the trapped electrons at charge −1 (with two electrons trapped on metals), in MHz": {"values": 18, "how_many_of_those_are_of_a_form_that": {"is shallow in r²SCAN, and may ionise in a larger cell": 10, "lies over another that a wider search found at its site": 6, "is of a sort that in HSE06 is almost never as stable as charge +1, except in Ga-rich films with no In": 18, "leaves a lasting rearrangement of the film": 7}, "mean": {"r²SCAN": 23.2, "LAK": 24.2, "HSE06": 24.1}, "standard_deviation": {"r²SCAN": 11.7, "LAK": 11.7, "HSE06": 11.8}, "least": {"r²SCAN": 5.9, "LAK": 5.8, "HSE06": 6.2}, "most": {"r²SCAN": 48.3, "LAK": 49.2, "HSE06": 49.0}, "mean_by_the_atom's_neighbours,_or_for_a_hydroxyl's_H_by_its_O's": {"3 O (13 values)": {"r²SCAN": 24.3, "LAK": 25.3, "HSE06": 25.2}, "4 O (3 values)": {"r²SCAN": 11.2, "LAK": 11.7, "HSE06": 11.6}}}, "the size of ⁷¹Ga's C_Q at the nearest metal to an H on metal at charge +1, in MHz": {"values": 13, "how_many_of_those_are_of_a_form_that": {"leaves a lasting rearrangement of the film": 3, "lies over another that a wider search found at its site": 2}, "mean": {"r²SCAN": 17.3, "LAK": 17.3, "HSE06": 17.9}, "standard_deviation": {"r²SCAN": 6.6, "LAK": 6.6, "HSE06": 6.8}, "least": {"r²SCAN": 9.1, "LAK": 9.1, "HSE06": 9.7}, "most": {"r²SCAN": 29.4, "LAK": 29.7, "HSE06": 30.4}, "mean_by_the_atom's_neighbours,_or_for_a_hydroxyl's_H_by_its_O's": {"3 O and 1 H (7 values)": {"r²SCAN": 19.7, "LAK": 19.7, "HSE06": 20.4}, "4 O and 1 H (6 values)": {"r²SCAN": 14.5, "LAK": 14.6, "HSE06": 15.0}}}, "the size of ⁷¹Ga's C_Q at the nearest metal to an H on metal at charge −1 (with two electrons trapped on metals), in MHz": {"values": 15, "how_many_of_those_are_of_a_form_that": {"is shallow in r²SCAN, and may ionise in a larger cell": 11, "lies over another that a wider search found at its site": 7, "is of a sort that in HSE06 is almost never as stable as charge +1, except in Ga-rich films with no In": 15, "leaves a lasting rearrangement of the film": 4}, "mean": {"r²SCAN": 21.6, "LAK": 21.7, "HSE06": 22.3}, "standard_deviation": {"r²SCAN": 7.5, "LAK": 7.6, "HSE06": 7.6}, "least": {"r²SCAN": 10.2, "LAK": 10.1, "HSE06": 10.6}, "most": {"r²SCAN": 37.8, "LAK": 37.8, "HSE06": 38.5}, "mean_by_the_atom's_neighbours,_or_for_a_hydroxyl's_H_by_its_O's": {"3 O and 1 H (7 values)": {"r²SCAN": 22.7, "LAK": 22.7, "HSE06": 23.4}, "4 O and 1 H (8 values)": {"r²SCAN": 20.6, "LAK": 20.8, "HSE06": 21.4}}}}